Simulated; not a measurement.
{"property": "XPS core-level shifts at a defect", "host": "4H-SiC", "formula": "SiC", "space_group": "P6_3mc", "defect": "B on a site of Si next to Cl on a site of C", "symbol": "B_Si–Cl_C(+2)", "charge": 2, "series": ["Core-level shifts of B in 4H-SiC", "Core-level shifts of Cl in 4H-SiC", "Core-level shifts of the host's atoms around a guest on a site of Si next to Cl on a site of C in 4H-SiC"], "method": "Every value is calculated by DFT, and not measured, in the plane-wave PAW program VASP 6.6.1. The cell has 160 sites, on a lattice from r²SCAN in our DFT code, with one mean-value k-point, a cutoff of 410 eV and the PAW files B_GW, C, Cl_GW and Si_GW. The start is the lowest state of this charge in an earlier search of many sites, shapes and spins, in r²SCAN and HSE06. Its relaxation is in the meta-GGA r²SCAN, as a closed shell. That state's bonds, charges and core levels are used to choose at most three atoms, within 5.5 Å of the defect. On that structure, r²SCAN, the screened hybrid HSE06 and the GGA PBEsol give each one's binding energy as the difference of two total energies (ΔSCF), without and with a whole core hole. Its electron leaves the cell, the valence electrons relax, and the atoms and the other core electrons are held. The hole has no spin, and there is no spin–orbit coupling. Such an energy holds a constant of the PAW file, so only its shift is given, from a reference in the same supercell. Our own code aligns each cell with the perfect one by its far atoms' core levels, and takes out the potential of a charged defect's images, as Kumagai and Oba's point charges (Phys. Rev. B 89, 195205) in the crystal's calculated static permittivity. Bader charges are from critic2, with the smooth valence density summed in the whole density's basins, so they can differ from all-electron ones. The warm-ups start from neutral atoms' density, which in a charged cell draws a harmless warning from VASP's mixer (BRMIX).", "definitions": "A positive shift is to a higher binding energy. It's that between two peaks of one sample, with one Fermi level, in the limit of few defects. A defect that moves the Fermi level also moves all the peaks together, which isn't counted. A charged defect's own potential is counted, with no screening by free carriers or by a nearby defect of the other sign. The initial-state part is from the Kohn–Sham core level in the ground state, and the screening part is the rest, which is negative where the electrons screen the hole better than at the reference. The final state is the one that an SCF with a closed shell reached, and there are no satellites, widths or intensities. Few atoms lie beside a dilute defect, so a shift doesn't show that its peak could be seen. A small v is a vacancy.", "lab_check": "This method missed its lab check, whose mark was a mean miss of 25%. On 36 shifts of a host's atom with one or two known bonds changed, r²SCAN's mean miss was 0.63 eV, or 56% of the measured shifts' mean size (59% in HSE06 and 52% in PBEsol). Of the 34 that were measured at 0.3 eV or more, it gave 33 the right sign and 1 almost no shift, but it gave the smaller shift of Si–H in silicon the wrong sign. All are lines of O, C, Si, Ge or As, so no metal's line was checked, and none was measured at a lone defect in a bulk crystal. They are of the same bond at a surface, at an interface or in a film, where its strain, screening and charge differ. Our shift was too large in 13 of the 14 where our defect was charged (mostly O–H), and too small in 15 of the 22 where it was neutral. On 6 shifts between two forms of a guest, mostly in heavily doped or implanted samples, r²SCAN's mean miss was 2.55 eV (89%), with every sign right. Most of that miss is from two shifts in SiO₂ between forms of opposite charge, which it made about 2.5 times too large.", "known_error": "In our tests in r²SCAN, a cell about twice as large moved 35 shifts at 16 charged defects by a mean 0.02 eV (1.5% of their mean size) and at most 0.08, and 12 shifts at 6 neutral ones by a mean 0.04 eV (6%) and at most 0.15, at a deep defect in silicon. A cutoff of 600 eV with harder PAW files for the light elements moved 20 shifts by a mean 0.01 eV (0.7%). Like atoms' core levels in the perfect cells differ by up to 0.04 eV, and mostly by under 0.01, so a shift of under 0.1 eV means little. Searching 61 defects again, with three times the random moves, found a lower state at 7 of their 183 stable charges (4%).", "notes": ["In our test on one pair of gas molecules, the frozen core of this PAW file for B made the B 1s shift 7% larger than all-electron ΔSCF's in PySCF."], "lines": [{"line": "B 1s", "atom": "B1", "which": "the defect's own B", "neighbours_in_r²SCAN": "3 C at 1.64 to 1.65 Å", "Bader_charge_in_r²SCAN_e": 1.8, "against": "the line of B_Si(-1) in the same crystal", "shift_eV": {"r²SCAN": 1.83, "HSE06": 1.92, "PBEsol": 1.68}, "agreement_between_methods": "The three methods agree on the sign. They span 0.24 eV, or 13% of their mean size.", "parts_in_r²SCAN_eV": {"initial_state": 1.66, "screening": 0.17}, "alignment_and_images_included_in_r²SCAN_eV": 1.06, "reference_sites_in_r²SCAN": [{"neighbours": "4 C at 1.77 to 1.78 Å", "Bader_charge_e": 1.7}]}, {"line": "Cl 2p", "atom": "Cl2", "which": "the defect's own Cl", "neighbours_in_r²SCAN": "3 Si at 2.24 to 2.25 Å and 1 B at 2.37 Å", "Bader_charge_in_r²SCAN_e": -0.88, "against": "the line of Cl_C(+3) in the same crystal", "shift_eV": {"r²SCAN": -0.7, "HSE06": -0.7, "PBEsol": -0.67}, "agreement_between_methods": "The three methods agree on the sign. They span 0.03 eV, or 4% of their mean size.", "parts_in_r²SCAN_eV": {"initial_state": -0.77, "screening": 0.07}, "alignment_and_images_included_in_r²SCAN_eV": -0.41, "reference_sites_in_r²SCAN": [{"neighbours": "4 Si at 2.28 to 2.38 Å", "Bader_charge_e": -0.92}]}, {"line": "C 1s", "atom": "C4", "which": "the C whose bonds the defect changes most, or one of several such, which is on or near a site of its own, 1.6 Å from the nearest part of the defect", "neighbours_in_r²SCAN": "1 B at 1.64 Å and 3 Si at 1.90 to 1.93 Å", "Bader_charge_in_r²SCAN_e": -2.6, "against": "the line of C on the same kind of site in the perfect crystal", "shift_eV": {"r²SCAN": 0.85, "HSE06": 0.86, "PBEsol": 0.82}, "shift_from_the_mean_line_of_all_its_sites_eV": {"r²SCAN": 0.82, "HSE06": 0.83, "PBEsol": 0.8}, "agreement_between_methods": "The three methods agree on the sign. They span 0.04 eV, or 5% of their mean size.", "parts_in_r²SCAN_eV": {"initial_state": 0.87, "screening": -0.02}, "alignment_and_images_included_in_r²SCAN_eV": 0.64, "reference_sites_in_r²SCAN": [{"is_this_atom's": true, "share": 0.5, "neighbours": "4 Si at 1.88 to 1.90 Å", "Bader_charge_e": -2.73, "shift_from_the_mean_eV": -0.03}, {"share": 0.5, "neighbours": "4 Si at 1.89 Å", "Bader_charge_e": -2.73, "shift_from_the_mean_eV": 0.03}]}], "structure_in_r²SCAN": {"shape": "One B lies 0.50 Å from a 4-fold site of Si, with 3 C at 1.64 to 1.65 Å. One Cl lies on a 4-fold site of C, with 3 Si at 2.24 to 2.25 Å and 1 B at 2.37 Å. Those two atoms are 2.37 Å apart. The site of Si that holds B is of kind 1 of 2, which has 4 C at 1.88 to 1.89 Å in the perfect crystal. The site of C that holds Cl is of kind 1 of 2, which has 4 Si at 1.88 to 1.90 Å in the perfect crystal.", "largest_force_eV_per_Å": 0.01, "triplet_above_the_closed_shell_at_this_structure_and_k_point_eV": 2.66, "nearest_and_most_shifted_atoms": {"columns": "atom, x, y and z (Å from the defect's middle), Bader charge (e), and initial-state shift (eV; B 1s, C 1s, Cl 2p and Si 2p) from its own site in the perfect crystal, or for one of the defect's own atoms from its reference", "rows": ["B1 0.967 -0.556 0.401 +1.80 +1.66", "Cl2 -0.967 0.556 -0.400 -0.88 -0.77", "C3 2.022 0.465 -0.330 -2.59 +0.87", "C4 0.604 -1.981 -0.331 -2.60 +0.87", "C5 0.606 -0.350 1.994 -2.60 +0.83", "Si6 -0.988 2.671 0.340 +2.72 +1.63", "Si7 -2.811 -0.481 0.341 +2.72 +1.63", "Si8 -0.985 0.569 -2.651 +2.71 +1.60", "Si9 2.117 -2.982 0.240 +2.73 +0.56", "Si10 3.652 -0.344 0.239 +2.73 +0.55", "Si11 2.122 -1.227 2.752 +2.72 +0.54", "Si12 2.091 2.287 0.249 +2.72 +0.72", "Si13 -0.936 -1.223 2.711 +2.71 +0.69", "Si14 0.592 1.421 2.714 +2.71 +0.69", "Si15 -0.938 -2.956 0.247 +2.72 +0.73", "Si16 2.092 0.539 -2.254 +2.71 +0.70", "C17 -2.527 -2.115 -0.397 -2.72 +1.02", "C18 0.570 3.242 -0.401 -2.72 +1.01", "C19 -0.977 2.344 2.131 -2.72 +1.01", "C20 -2.523 -0.328 2.132 -2.72 +1.02", "C21 -4.094 0.569 -0.402 -2.73 +1.02"]}, "references": {"B_Si(-1)": "One B lies on a 4-fold site of Si, with 4 C at 1.77 to 1.78 Å. The site of Si that holds B is of kind 2 of 2, which has 4 C at 1.89 to 1.90 Å in the perfect crystal.", "Cl_C(+3)": "One Cl lies on a 4-fold site of C, with 4 Si at 2.28 to 2.38 Å. The site of C that holds Cl is of kind 2 of 2, which has 4 Si at 1.89 Å in the perfect crystal."}, "primitive_cell_Å": ["3.0779 0.0000 0.0000", "-1.5390 2.6655 0.0000", "0.0000 0.0000 10.0772"], "supercell_matrix": [[0, 4, 0], [2, -1, -1], [-5, -2, 0]], "nearest_image_Å": 12.3}, "run_times": ["r²SCAN relaxation in VASP, with core levels and a triplet's single point, 3 runs (160 atoms): 277 to 394 s each on 16 vCPUs (AMD EPYC).", "r²SCAN relaxation of the perfect cell in VASP, with core levels and Bader charges (160 atoms): 369 s on 16 vCPUs (AMD EPYC).", "r²SCAN single point in VASP, and its Bader charges in critic2, 4 runs (160 atoms): 184 to 294 s each on 16 vCPUs (AMD EPYC).", "r²SCAN single points without a core hole and with each, in VASP, from a semilocal warm-up, 4 runs (160 atoms): 379 to 752 s each on 16 vCPUs (AMD EPYC, Intel Xeon).", "HSE06 single point without a core hole, in VASP, from a semilocal warm-up, 4 runs (160 atoms): 400 to 804 s each on 16 vCPUs (AMD EPYC).", "HSE06 single point with a core hole, in VASP, from a semilocal warm-up, 7 runs (160 atoms): 395 to 755 s each on 16 vCPUs (AMD EPYC, Intel Xeon).", "PBEsol single points without a core hole and with each, in VASP, from a semilocal warm-up, 4 runs (160 atoms): 153 to 320 s each on 16 vCPUs (AMD EPYC, Intel Xeon).", "PBEsol single point without a core hole, in VASP, from a semilocal warm-up (160 atoms): 72 s on 16 vCPUs (AMD EPYC)."]}